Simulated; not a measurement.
{"formula": "KYTe2", "space_group": "R-3m", "property": "Seebeck coefficient against doping and temperature", "of": {"carriers": "electrons"}, "method": {"name": "Boltzmann equation at a constant relaxation time, on r²SCAN's bands with spin–orbit coupling and without rVV10", "program": "The DFT code and BoltzTraP2 26.3.1", "known_error": "In our only tests with gaps over 1 eV in r²SCAN, on three oxides and TiCoSb, whose gaps reach 2.2 eV, it fell short of all 14 measured coefficients, typically by a third. Our checks add no k-points between the lines that a note describes, so a value can occasionally be off by several times what they show, above all where many bands cross near an edge, as in a supercell."}, "notes": ["Each mass is that of one parabolic band with as many electrons and the same conductivity or Seebeck coefficient.", "The values without an axis are for grains of all orientations side by side.", "While one sign of carrier conducts, the coefficient depends on how the relaxation time changes with energy, and not on its length. The second set of values has scattering in proportion to the density of states, which in doped crystals missed measurements by more, nearly always falling short, and sometimes had the wrong sign.", "The highest power factor is sought among the dopings of 10¹⁷ to 10²¹ per cm³ that give the coefficient the carriers' own sign, and leave the Fermi level within 0.5 eV of the gap.", "Doping only moves the Fermi level in the static crystal's bands, which is crude at 10²¹ per cm³. Phonon drag and polarons are left out, and whether the crystal can be so doped or so heated isn't calculated.", "The remaining notes are on the crystal's structure and ground state.", "The gap in r²SCAN+rVV10 is typically 20 to 30% too narrow, by our tests.", "With spin–orbit coupling a gap in r²SCAN+rVV10 is usually too narrow, so it needn't be nearer the real one than the gap without."], "structure": {"cell": {"a": 4.464, "c": 24.301}, "sites": [["K", "3a", 0, 0, 0], ["Y", "3b", 0, 0, 0.5], ["Te", "6c", 0, 0, 0.2373]], "relaxed_in": "r²SCAN+rVV10", "starting_structure": "a calculated one from the Materials Project"}, "values": {"net_doping_per_cm3": [1e+18, 1e+19, 1e+20, 1e+21], "seebeck_coefficient_microvolt_per_K": {"300 K": [-537, -340, -158, -45], "600 K": [-630, -432, -240, -87], "900 K": [-684, -487, -292, -121]}, "seebeck_coefficient_with_scattering_by_density_of_states_microvolt_per_K": {"300 K": [-489, -293, -117, -18], "600 K": [-576, -379, -189, -44], "900 K": [-625, -430, -236, -74]}, "seebeck_coefficient_by_axis_microvolt_per_K": {"a": {"300 K": [-538, -342, -159, -48], "600 K": [-633, -435, -243, -93], "900 K": [-690, -493, -298, -128]}, "c": {"300 K": [-533, -336, -153, -32], "600 K": [-617, -419, -226, -60], "900 K": [-661, -463, -266, -84]}}, "conductivity_over_relaxation_time_1e18_per_ohm_m_s": {"300 K": [0.055, 0.55, 5.4, 46], "600 K": [0.052, 0.52, 5.1, 44], "900 K": [0.048, 0.48, 4.7, 42]}, "conductivity_over_relaxation_time_by_axis_1e18_per_ohm_m_s": {"a": {"300 K": [0.064, 0.64, 6.3, 57], "600 K": [0.061, 0.61, 6.0, 55], "900 K": [0.058, 0.58, 5.8, 54]}, "c": {"300 K": [0.036, 0.36, 3.5, 25], "600 K": [0.032, 0.32, 3.1, 23], "900 K": [0.028, 0.28, 2.7, 20]}}, "undoped_seebeck_coefficient_microvolt_per_K": {"600 K": 30, "900 K": -50}, "undoped_seebeck_coefficient_with_scattering_by_density_of_states_microvolt_per_K": {"600 K": 771, "900 K": 464}, "undoped_seebeck_coefficient_by_axis_microvolt_per_K": {"a": {"600 K": 146, "900 K": 21}, "c": {"600 K": -769, "900 K": -551}}, "undoped_conductivity_over_relaxation_time_1e18_per_ohm_m_s": {"600 K": 1.5e-05, "900 K": 0.0021}, "undoped_conductivity_over_relaxation_time_by_axis_1e18_per_ohm_m_s": {"a": {"600 K": 2e-05, "900 K": 0.0027}, "c": {"600 K": 5.7e-06, "900 K": 0.00077}}, "undoped_carriers_of_each_sign_per_cm3": {"600 K": 140000000000000.0, "900 K": 2.1e+16}, "fermi_level_above_the_conduction_band_bottom_eV": {"300 K": [-0.1, -0.03, 0.04, 0.23], "600 K": [-0.25, -0.13, 0.0, 0.22], "900 K": [-0.43, -0.25, -0.06, 0.2]}, "conductivity_mass_in_electron_masses": {"300 K": [0.51, 0.51, 0.52, 0.61], "600 K": [0.55, 0.55, 0.56, 0.63], "900 K": [0.59, 0.59, 0.59, 0.66]}, "seebeck_mass_in_electron_masses": {"300 K": [1.4, 1.4, 1.4, 1.5], "600 K": [1.4, 1.4, 1.4, 1.5], "900 K": [1.5, 1.5, 1.5, 1.5]}, "highest_power_factor_over_relaxation_time_1e10_W_per_m_K2_s": {"300 K": 14, "600 K": 37, "900 K": 64}, "doping_at_that_power_factor_per_cm3": {"300 K": 1e+20, "600 K": 4e+20, "900 K": 7e+20}, "seebeck_coefficient_at_that_power_factor_microvolt_per_K": {"300 K": -134, "600 K": -136, "900 K": -146}, "gap_of_these_bands_eV": 1.34}, "ground_state": {"method": "r²SCAN+rVV10", "program": "dft", "energy_above_hull_meV_per_atom": 0, "magnetic_order": "none"}, "notes_on_the_results": {"notes": ["The bands have a gap of 1.34 eV, against a gap of 1.63 eV without spin–orbit coupling.", "Within 0.3 eV of their bottom, the conduction bands have minima at the zone-boundary point k = (0, 0.5, 1) (3 valleys). Here k is in the reciprocal axes of the conventional cell. Valleys with a barrier of under 15 meV between them count as one. Where two bands cross, the interpolation can make the crossing look like a valley.", "The sums count the calculated bands' states within 1.2 eV of the band edges, with BoltzTraP2's limit on the Fermi function's argument (fd._FD_XMAX) set to 60. For the second set, our script finds the mean squared velocity at each energy in bins of 0.005 meV, on up to eight randomly shifted k-meshes.", "BoltzTraP2 interpolated the bands from 1,337 k-points that symmetry leaves distinct, and misses further points near the edges by about 1 meV. The crystal's lattice planes lie up to 8.1 Å apart, so each k-point near a band edge was put on a line of 16 across the zone, at right angles to those planes. As a check, the sums were repeated with lines of half as many, and with a Fourier series that is smoother from one line to the next, each time with other random shifts. That changes the given tables of Seebeck coefficients and conductivities by 1% or less, with a coefficient's size taken as at least 86 μV/K and at most 500.", "The undoped values hang on the gap, and the coefficient above all on the assumption that electrons and holes have the same relaxation time. At 900 K the two sets disagree even in its sign, so the bands alone don't settle it. At 600 and 900 K they hold only for a perfect crystal, since a real one's defects can outnumber so few carriers. At 300 K so few carriers cross the gap that they aren't given."]}, "run_times": {"this_property": ["r²SCAN single point, 2 runs (4 atoms): 4 s (64 k-points) and 6 s (338 k-points) on 4 vCPUs (AMD EPYC).", "r²SCAN single point with band energies, 2 runs (4 atoms, 64 k-points): 4 s (bands at 8 k-points) and 5 s (bands at 51 k-points) on 4 vCPUs (AMD EPYC).", "r²SCAN+SOC single point with band energies (4 atoms, 64 k-points, bands at 42 k-points): 18 s on 4 vCPUs (Intel Xeon).", "r²SCAN+SOC single point with band energies, 2 runs (4 atoms, 64 k-points): 7 s (bands at 156 k-points) and 17 s (bands at 152 k-points) on 16 vCPUs.", "r²SCAN+SOC single point with band energies, 5 runs (4 atoms, 64 k-points): from 39 s (bands at 207 k-points) to 1.8 min (bands at 206 k-points) on 4 vCPUs (Intel Xeon), summing to 5.4 min.", "BoltzTraP2, band interpolation and Boltzmann transport, 3 runs (4 atoms, 6 bands): from 13 s (677 irreducible k-points) to 22 s (1,337 irreducible k-points) on 4 vCPUs (AMD EPYC), summing to 48 s.", "BoltzTraP2, band interpolation and search for valleys (4 atoms, 6 bands, 310 irreducible k-points): 3 s on 4 vCPUs (AMD EPYC).", "Together these used 34 vCPU-minutes."]}}